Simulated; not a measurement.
{"formula": "SrHgRe2O8", "space_group": "C2/m", "property": "refractive index and optical absorption", "method": {"name": "r²SCAN+rVV10 by independent particles, moved to HSE06's gap, without excitons, local fields, phonons or spin–orbit coupling", "program": "dft", "known_error": "In our tests on 54 crystals with direct gaps over 1.2 eV, it missed the refractive index measured below the gap by 3% on average, while Abbe numbers were about a quarter too high, and absorption near the edge was often only half the measured."}, "notes": ["If p, d or f levels of Hg and Re form a band edge, spin–orbit coupling mixes them, which can brighten a weak or forbidden transition, though not one that parity forbids, and can shrink the spread between polarisations.", "The onsets share the error of HSE06's gap. In our tests on 25 oxides of early transition metals to which it gave 2 to 4 eV, HSE06 missed the measured gap, mostly an edge of absorption, by 0.4 eV on average, and was usually too wide.", "Coordinates of k are in the reciprocal axes of the conventional cell.", "The remaining notes are on the crystal's structure and ground state.", "The gap in r²SCAN+rVV10 is typically 20 to 30% too narrow, by our tests."], "caution": "The crystal's structure or ground state is in some doubt; see the notes after the results.", "values": {"refractive_index_at_long_wavelengths": 1.86, "electronic_permittivity": 3.46, "refractive_index_at_589_nm": 1.93, "birefringence_at_long_wavelengths": 0.007, "birefringence_at_589_nm": 0.008, "abbe_number": 16, "onset_of_direct_absorption_at_1_per_μm_eV": 3.34, "onset_above_band_gap_eV": 0.01, "onset_of_direct_absorption_at_10_per_μm_eV": 3.66, "direct_absorption_at_589_nm_per_μm": 0, "efficiency_of_an_ideal_solar_cell_0.5_μm_thick_by_direct_absorption_percent": 2.0}, "structure": {"cell": {"a": 11.269, "b": 6.518, "c": 7.187, "beta": 89.65}, "sites": [["Sr", "2a", 0, 0, 0], ["Hg", "2c", 0, 0, 0.5], ["Re", "4i", 0.3344, 0, 0.7417], ["O", "4i", 0.1889, 0, 0.8214], ["O", "4i", 0.336, 0, 0.504], ["O", "8j", 0.0938, 0.283, 0.1769]], "relaxed_in": "r²SCAN+rVV10", "starting_structure": "a calculated one from the Alexandria database"}, "ground_state": {"method": "r²SCAN+rVV10", "program": "dft", "energy_above_hull_meV_per_atom": 93, "magnetic_order": "none"}, "notes_on_the_results": {"notes": ["Every transition is moved up by 0.49 eV, which makes the least direct gap 3.33 eV, as in HSE06. That is also its band gap.", "The transition across r²SCAN+rVV10's least direct gap, at the zone-boundary point k = (0, 0, 0.5), is weak: its Kane energy 2|p|²/m is 0.83 eV, as a mean over polarisations. That is summed over the 2 transitions within about 0.03 eV of the lowest. The first transition at that point whose mean Kane energy is 1 eV or more lies 1.92 eV higher.", "Some polarisation reaches 1 per μm at 3.33 eV, and at 3.56 eV all of them do, a spread of 0.23 eV. The first polarisation lies along b and the last along c, 90° apart.", "Up to 10 eV, the mean ε₂, smoothed by 0.1 eV, has peaks of 2.3 at 3.8 eV, 9.2 at 5.8 eV and 3.4 at 7.8 eV.", "The remaining notes are on the crystal's structure and ground state.", "The crystal's structure is within 0.1 Å of space group P-3m1.", "The crystal's strongest bonds, judged by their lengths, formed layers before its relaxation, and now form a three-dimensional network."]}, "run_times": {"this_property": ["HSE06 single point with band energies (12 atoms, 36 k-points, bands at 4 k-points): 31 s on 16 vCPUs (Intel Xeon).", "r²SCAN+rVV10 single point with independent-particle optics (12 atoms, 60 k-points, 30-point k-mesh for the optics, 119 bands, k·p interpolation between the k-points): 71 s on 4 vCPUs (Intel Xeon).", "r²SCAN+rVV10 single point with independent-particle optics (12 atoms, 60 k-points, 1 k-point for the optics, 39 empty bands): 34 s on 4 vCPUs (Intel Xeon).", "Together these used 15 vCPU-minutes."]}}